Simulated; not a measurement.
{"formula": "SrAgAuZn", "space_group": "R3m", "property": "Bader charges", "method": {"name": "r²SCAN, with Bader's analysis of the density", "program": "our DFT code", "known_error": "In our tests on over 100 crystals, our DFT code's and VASP's mean charges of an element differed by 0.01 e in the median, and by about 0.3 e at most, in perchlorates, where our DFT code's match a calculation with all the electrons."}, "notes": ["A Bader charge is not an oxidation state: in a salt it's usually smaller, and in an alloy it also counts how the atoms share the space.", "Our own script averages the atoms' charges, and gives any maximum of the density on a bond between two like atoms of a non-metal or metalloid to those atoms.", "Electrons between the atoms, as in an electride, count as an atom's unless the density has a maximum there.", "The values leave out spin–orbit coupling."], "values": {"mean_charges_e": {"Sr": 1.42, "Ag": -0.54, "Au": -1.08, "Zn": 0.21}, "mean_basin_volumes_Å3": {"Sr": 20.7, "Ag": 26.2, "Au": 29.9, "Zn": 18.2}}, "structure": {"cell": {"a": 4.544, "c": 15.947}, "sites": [["Sr", "3a", 0, 0, 0], ["Ag", "3a", 0, 0, 0.2012], ["Au", "3a", 0, 0, 0.796], ["Zn", "3a", 0, 0, 0.4926]], "relaxed_in": "r²SCAN", "starting_structure": "a calculated one from the Alexandria database"}, "ground_state": {"method": "r²SCAN", "program": "our DFT code", "energy_above_hull_meV_per_atom": 47, "magnetic_order": "none"}, "run_times": {"this_property": ["Our DFT code, r²SCAN single point with Bader charges (4 atoms, 2,560 k-points): 56 s on 4 vCPUs (Intel Xeon)."]}}